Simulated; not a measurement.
{"formula": "BaNiSnGe2", "space_group": "I4mm", "property": "band gap", "method": {"name": "HSE06, without phonons or spin–orbit coupling", "program": "dft", "known_error": "In our tests HSE06 closed several narrow gaps, of up to 0.3 eV, and an optical one of 0.75 eV. A zero can also be false where the real crystal has a lower symmetry."}, "values": {"band_gap_eV": 0.0, "band_gap_with_spin_orbit_eV": null}, "structure": {"cell": {"a": 4.617, "c": 10.374}, "sites": [["Ba", "2a", 0, 0, 0], ["Ni", "2a", 0, 0, 0.3415], ["Sn", "2a", 0, 0, 0.5956], ["Ge", "4b", 0, 0.5, 0.2585]], "relaxed_in": "r²SCAN", "starting_structure": "a calculated one from the Open Quantum Materials Database"}, "ground_state": {"method": "r²SCAN", "program": "dft", "energy_above_hull_meV_per_atom": 76, "band_gap_eV": 0.0, "band_gap_with_spin_orbit_eV": 0.0, "magnetic_order": "none"}, "notes_on_the_results": {"notes": ["HSE06 with spin–orbit coupling wasn't run, since so plain a metal would have no gap with it either."]}, "run_times": {"this_property": ["HSE06 single point with band energies (5 atoms, 147 k-points, bands at 8 k-points): 17 s on 16 vCPUs (AMD EPYC)."]}}